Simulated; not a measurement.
{"formula": "MgMo2O4", "space_group": "Fd-3m", "property": "effective masses", "method": {"name": "r²SCAN+U without spin–orbit coupling or phonons, as the bare bands' conductivity masses, averaged over each edge's carriers at 300 K", "program": "The DFT code and BoltzTraP2 26.3.1", "known_error": "We have no test on magnets, whose masses depend strongly on the functional and the U."}, "notes": ["The distance to the next band is the least at one k-point, among the states within 0.1 eV of the edge.", "The masses are averaged over magnetic domains.", "The moments are held in their order, which a real crystal may have lost at 300 K. Another order, even of nearly the same energy, can halve or double a heavy mass.", "These masses can depend strongly on the U, and with the same U two codes differed by a quarter in one of our tests. Real carriers in such a crystal may hop as small polarons, which are left out.", "The remaining notes are on the crystal's structure and ground state.", "The gap in r²SCAN+U may be too narrow, but a U on Mo or W can also open a gap in a crystal that is really a metal.", "r²SCAN+U can choose the wrong magnetic order, or give one to a crystal that really has none."], "caution": "Some of these results are doubtful; see the notes after them.", "values": {"electron_mass_mₑ": 0.56, "electron_density_of_states_mass_mₑ": 0.52, "effective_density_of_conduction_states_at_300_K_per_cm3": 9.4e+18, "distance_to_the_next_conduction_band_of_its_spin_eV": 0.25, "hole_mass_mₑ": 2.5, "hole_density_of_states_mass_mₑ": 2.3, "effective_density_of_valence_states_at_300_K_per_cm3": 8.7e+19, "distance_to_the_next_valence_band_of_its_spin_eV": 0.1}, "structure": {"origin_choice": 2, "cell": {"a": 8.783}, "sites": [["Mg", "8a", 0.125, 0.125, 0.125], ["Mo", "16d", 0.5, 0.5, 0.5], ["O", "32e", 0.2558, 0.2558, 0.2558]], "relaxed_in": "r²SCAN+U (U = 2.7 eV on Mo)", "starting_structure": "a calculated one from the Materials Project"}, "ground_state": {"method": "r²SCAN+U", "program": "dft", "energy_above_hull_meV_per_atom": 0, "magnetic_order": "antiferromagnetic"}, "notes_on_the_results": {"notes": ["HSE06 puts a band edge in another valley, so the masses may differ from these.", "The magnetic cell is twice as large as the crystal's primitive cell. That folds the bands, so the next band can be the same one, brought from another wavevector.", "The remaining notes are on the crystal's structure and ground state.", "In its magnetic order, a distortion strains the crystal by up to 0.9% and shifts atoms by up to 0.04 Å, which is averaged out in the structure that is given.", "A U works against bonds between atoms of Mo or W, and favours moments in their place: in our tests with r²SCAN, it removed the pairs of MoO₂'s measured structure, and took the real La₂Mo₂O₇ from 9 to 67 meV per atom above the hull. Here such atoms have moments and lie near enough to bond, so those moments, the structure and any gap may be false, and the crystal may seem more stable than it is."]}, "run_times": {"this_property": ["r²SCAN+U single point with band energies, 6 runs (28 atoms, 108 k-points, spin-polarised): from 14 s (bands at 3 k-points) to 4.5 min (bands at 320 k-points) on 16 vCPUs, summing to 9.7 min.", "BoltzTraP2, band interpolation and Boltzmann transport (28 atoms, 18 bands, 188 irreducible k-points): 9 s on 4 vCPUs (Intel Xeon).", "Together these used 2.6 vCPU-hours."]}}